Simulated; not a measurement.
{"material": "amorphous Y₀.₆Ta₀.₄O₁.₉ on GaN", "family": "amorphous insulators on GaN and silicon carbide", "design": {"channel": "GaN", "host": "Y", "guest": "Ta", "share": 0.4, "nitrogen": 0}, "what": "one periodic stack of amorphous Y₀.₆Ta₀.₄O₁.₉ and GaN(0001), with two interfaces", "formula": "Ga120Ta14Y22H18N120O77", "method": "Quenched from the melt with the learned potential PET-MAD, and partly relaxed in r²SCAN with the channel's inner planes held. The barriers use this stack's line-up, HSE06 edges for the channel, and dielectric-dependent PBE0 edges for the vibrating glass. The channel is two mirrored halves, whose backs are capped with hydrogen and face each other across a gap.", "check_against_measurements": {"summary": "Barriers for holes were compared with 18 photoemission values from three groups, mostly of simple oxides on GaN. A change of insulator within one group's values was 0.63 eV off, against 1.03 eV for predicting no change, but among the metal oxides alone it was hardly better than predicting no change. Barriers for electrons failed the same check (1.6 eV off, no better than no change), and oxynitrides, the interface's own dipole and the other properties are unchecked.", "properties": {"barrier for holes": {"bar": "missed, with an error in a change of 0.63 eV, where 0.5 was allowed and predicting no change gives 1.03", "least_change_taken_as_resolved": "0.65 eV"}}, "failed": {"barrier for electrons": "an error in a change of 1.63 eV, against a bar of 0.50 and 1.60 for predicting no change"}}, "known_limit": "Against 12 measured cases on GaN and SiC, ten of this method's conduction edges were within about 0.8 eV, as often high as low. MgO's was about 3 eV too low, and that of an oxide of Al and Ti 1.5 eV too high. So a change in the barrier for electrons between insulators was no better than predicting none.", "caveats": ["By our own rule, a cell is partly crystallised if its cations' strongest Bragg peak is over half a perfect crystal's. Glassy ones have 0.15 to 0.4 of it, and some lie between.", "The hybrid's gaps of these glasses can miss those of real films by about 2 eV either way. Silica's is 9.9 eV against a measured 8.9 (Afanas'ev and Stesmans, 2000), and MgO's barriers on GaN are 2.3 eV for holes and 0.1 for electrons, against a measured 1.2 and 2.8 (Supardan and colleagues, 2019)."], "quench_ps": 14.1, "partly_crystallised": false, "strongest_bragg_peak_of_the_cations": 0.236, "barriers_ev": {"electrons": 2.185, "holes": 0.502}, "r2scan_gap_at_one_k_point_ev": 1.962, "largest_force_left_ev_angstrom": 0.115, "structure_from_learned_potential": {"lattice_angstrom": [[9.567, 5.524, 0.0], [-9.567, 5.524, 0.0], [0.0, 0.0, 46.305]], "sites_fractional": [["Ga", 0.0009, 0.5017, 0.6038], ["Ga", 0.1658, 0.8295, 0.6065], ["Ga", 0.0006, 0.9968, 0.606], ["Ga", 0.1627, 0.3316, 0.6053], ["Ga", 0.3293, 0.6633, 0.6051], ["Ga", 0.3331, 0.1725, 0.6099], ["Ga", 0.5012, 0.5009, 0.6068], ["Ga", 0.6706, 0.8336, 0.6087], ["Ga", 0.5006, 0.9982, 0.5992], ["Ga", 0.6695, 0.3305, 0.6063], ["Ga", 0.8307, 0.6628, 0.6051], ["Ga", 0.8367, 0.1618, 0.6076], ["N", 0.1683, 0.6686, 0.5906], ["N", 0.3332, 0.0032, 0.5945], ["N", 0.1669, 0.1648, 0.5928], ["N", 0.3324, 0.4977, 0.5924], ["N", 0.5004, 0.8305, 0.5925], ["N", 0.5006, 0.3314, 0.5934], ["N", 0.6669, 0.6674, 0.5922], ["N", 0.8347, 0.9965, 0.5923], ["N", 0.6693, 0.1638, 0.5921], ["N", 0.8318, 0.4984, 0.5914], ["N", 0.0, 0.8296, 0.5921], ["N", 0.9974, 0.3317, 0.5916], ["Ga", 0.1668, 0.6671, 0.5492], ["Ga", 0.3314, 0.0009, 0.55], ["Ga", 0.1667, 0.1662, 0.5504], ["Ga", 0.3334, 0.4994, 0.55], ["Ga", 0.5005, 0.8313, 0.5495], ["Ga", 0.4998, 0.333, 0.5508], ["Ga", 0.6667, 0.667, 0.5502], ["Ga", 0.8332, 0.9992, 0.5504], ["Ga", 0.6693, 0.1682, 0.5494], ["Ga", 0.8331, 0.5001, 0.5495], ["Ga", 0.9995, 0.8326, 0.55], ["Ga", 0.9996, 0.3327, 0.5498], ["N", 0.0, 0.5, 0.536], ["N", 0.1667, 0.8333, 0.536], ["N", 0.0, 0.0, 0.536], ["N", 0.1667, 0.3333, 0.536], ["N", 0.3333, 0.6667, 0.536], ["N", 0.3333, 0.1667, 0.536], ["N", 0.5, 0.5, 0.536], ["N", 0.6667, 0.8333, 0.536], ["N", 0.5, 0.0, 0.536], ["N", 0.6667, 0.3333, 0.536], ["N", 0.8333, 0.6667, 0.536], ["N", 0.8333, 0.1667, 0.536], ["Ga", 0.0, 0.5, 0.4937], ["Ga", 0.1667, 0.8333, 0.4937], ["Ga", 0.0, 0.0, 0.4937], ["Ga", 0.1667, 0.3333, 0.4937], ["Ga", 0.3333, 0.6667, 0.4937], ["Ga", 0.3333, 0.1667, 0.4937], ["Ga", 0.5, 0.5, 0.4937], ["Ga", 0.6667, 0.8333, 0.4937], ["Ga", 0.5, 0.0, 0.4937], ["Ga", 0.6667, 0.3333, 0.4937], ["Ga", 0.8333, 0.6667, 0.4937], ["Ga", 0.8333, 0.1667, 0.4937], ["N", 0.1667, 0.6667, 0.4799], ["N", 0.3333, 1.0, 0.4799], ["N", 0.1667, 0.1667, 0.4799], ["N", 0.3333, 0.5, 0.4799], ["N", 0.5, 0.8333, 0.4799], ["N", 0.5, 0.3333, 0.4799], ["N", 0.6667, 0.6667, 0.4799], ["N", 0.8333, 1.0, 0.4799], ["N", 0.6667, 0.1667, 0.4799], ["N", 0.8333, 0.5, 0.4799], ["N", 0.0, 0.8333, 0.4799], ["N", 1.0, 0.3333, 0.4799], ["Ga", 0.1667, 0.6667, 0.4377], ["Ga", 0.3333, 1.0, 0.4377], ["Ga", 0.1667, 0.1667, 0.4377], ["Ga", 0.3333, 0.5, 0.4377], ["Ga", 0.5, 0.8333, 0.4377], ["Ga", 0.5, 0.3333, 0.4377], ["Ga", 0.6667, 0.6667, 0.4377], ["Ga", 0.8333, 1.0, 0.4377], ["Ga", 0.6667, 0.1667, 0.4377], ["Ga", 0.8333, 0.5, 0.4377], ["Ga", 0.0, 0.8333, 0.4377], ["Ga", 1.0, 0.3333, 0.4377], ["N", 0.0, 0.5, 0.4238], ["N", 0.1667, 0.8333, 0.4238], ["N", 0.0, 0.0, 0.4238], ["N", 0.1667, 0.3333, 0.4238], ["N", 0.3333, 0.6667, 0.4238], ["N", 0.3333, 0.1667, 0.4238], ["N", 0.5, 0.5, 0.4238], ["N", 0.6667, 0.8333, 0.4238], ["N", 0.5, 0.0, 0.4238], ["N", 0.6667, 0.3333, 0.4238], ["N", 0.8333, 0.6667, 0.4238], ["N", 0.8333, 0.1667, 0.4238], ["Ga", 0.0, 0.5, 0.3816], ["Ga", 0.1667, 0.8333, 0.3816], ["Ga", 0.0, 0.0, 0.3816], ["Ga", 0.1667, 0.3333, 0.3816], ["Ga", 0.3333, 0.6667, 0.3816], ["Ga", 0.3333, 0.1667, 0.3816], ["Ga", 0.5, 0.5, 0.3816], ["Ga", 0.6667, 0.8333, 0.3816], ["Ga", 0.5, 0.0, 0.3816], ["Ga", 0.6667, 0.3333, 0.3816], ["Ga", 0.8333, 0.6667, 0.3816], ["Ga", 0.8333, 0.1667, 0.3816], ["N", 0.1667, 0.6667, 0.3677], ["N", 0.3333, 1.0, 0.3677], ["N", 0.1667, 0.1667, 0.3677], ["N", 0.3333, 0.5, 0.3677], ["N", 0.5, 0.8333, 0.3677], ["N", 0.5, 0.3333, 0.3677], ["N", 0.6667, 0.6667, 0.3677], ["N", 0.8333, 1.0, 0.3677], ["N", 0.6667, 0.1667, 0.3677], ["N", 0.8333, 0.5, 0.3677], ["N", 0.0, 0.8333, 0.3677], ["N", 1.0, 0.3333, 0.3677], ["H", 0.3333, 1.0, 0.3457], ["H", 0.1667, 0.1667, 0.3457], ["H", 0.3333, 0.5, 0.3457], ["H", 0.5, 0.8333, 0.3457], ["H", 0.6667, 0.6667, 0.3457], ["H", 0.6667, 0.1667, 0.3457], ["H", 0.8333, 0.5, 0.3457], ["H", 0.0, 0.8333, 0.3457], ["H", 1.0, 0.3333, 0.3457], ["Ga", 0.0046, 0.5007, 0.0007], ["Ga", 0.165, 0.8284, 0.0042], ["Ga", 0.0062, 0.006, 0.0017], ["Ga", 0.1676, 0.3341, 0.0013], ["Ga", 0.3371, 0.6682, 0.9992], ["Ga", 0.3366, 0.1653, 0.0004], ["Ga", 0.5015, 0.5038, 0.9981], ["Ga", 0.6728, 0.8386, 0.001], ["Ga", 0.4985, 0.9986, 0.0004], ["Ga", 0.6689, 0.3336, 0.9987], ["Ga", 0.8367, 0.6663, 0.9986], ["Ga", 0.8414, 0.171, 0.0006], ["N", 0.1717, 0.6647, 0.0149], ["N", 0.3341, 0.9993, 0.0148], ["N", 0.1743, 0.1707, 0.0148], ["N", 0.3367, 0.5018, 0.0132], ["N", 0.5037, 0.8356, 0.0136], ["N", 0.5022, 0.3365, 0.0123], ["N", 0.6692, 0.6681, 0.0129], ["N", 0.8367, 0.0027, 0.0145], ["N", 0.6675, 0.1659, 0.0128], ["N", 0.8355, 0.4998, 0.0131], ["N", 0.9992, 0.8331, 0.0143], ["N", 0.0035, 0.3353, 0.0155], ["Ga", 0.1676, 0.6653, 0.0567], ["Ga", 0.3342, 0.0007, 0.0567], ["Ga", 0.1679, 0.1674, 0.0565], ["Ga", 0.3342, 0.5004, 0.0557], ["Ga", 0.5002, 0.8335, 0.056], ["Ga", 0.5004, 0.3344, 0.0553], ["Ga", 0.667, 0.6665, 0.0555], ["Ga", 0.8336, 0.0005, 0.0565], ["Ga", 0.6669, 0.1668, 0.0556], ["Ga", 0.8335, 0.4999, 0.0556], ["Ga", 0.9989, 0.8328, 0.0564], ["Ga", 0.0005, 0.3336, 0.0568], ["N", 0.0, 0.5, 0.0699], ["N", 0.1667, 0.8333, 0.0699], ["N", 0.0, 0.0, 0.0699], ["N", 0.1667, 0.3333, 0.0699], ["N", 0.3333, 0.6667, 0.0699], ["N", 0.3333, 0.1667, 0.0699], ["N", 0.5, 0.5, 0.0699], ["N", 0.6667, 0.8333, 0.0699], ["N", 0.5, 0.0, 0.0699], ["N", 0.6667, 0.3333, 0.0699], ["N", 0.8333, 0.6667, 0.0699], ["N", 0.8333, 0.1667, 0.0699], ["Ga", 0.0, 0.5, 0.1122], ["Ga", 0.1667, 0.8333, 0.1122], ["Ga", 0.0, 0.0, 0.1122], ["Ga", 0.1667, 0.3333, 0.1122], ["Ga", 0.3333, 0.6667, 0.1122], ["Ga", 0.3333, 0.1667, 0.1122], ["Ga", 0.5, 0.5, 0.1122], ["Ga", 0.6667, 0.8333, 0.1122], ["Ga", 0.5, 0.0, 0.1122], ["Ga", 0.6667, 0.3333, 0.1122], ["Ga", 0.8333, 0.6667, 0.1122], ["Ga", 0.8333, 0.1667, 0.1122], ["N", 0.1667, 0.6667, 0.126], ["N", 0.3333, 1.0, 0.126], ["N", 0.1667, 0.1667, 0.126], ["N", 0.3333, 0.5, 0.126], ["N", 0.5, 0.8333, 0.126], ["N", 0.5, 0.3333, 0.126], ["N", 0.6667, 0.6667, 0.126], ["N", 0.8333, 1.0, 0.126], ["N", 0.6667, 0.1667, 0.126], ["N", 0.8333, 0.5, 0.126], ["N", 0.0, 0.8333, 0.126], ["N", 1.0, 0.3333, 0.126], ["Ga", 0.1667, 0.6667, 0.1683], ["Ga", 0.3333, 1.0, 0.1683], ["Ga", 0.1667, 0.1667, 0.1683], ["Ga", 0.3333, 0.5, 0.1683], ["Ga", 0.5, 0.8333, 0.1683], ["Ga", 0.5, 0.3333, 0.1683], ["Ga", 0.6667, 0.6667, 0.1683], ["Ga", 0.8333, 1.0, 0.1683], ["Ga", 0.6667, 0.1667, 0.1683], ["Ga", 0.8333, 0.5, 0.1683], ["Ga", 0.0, 0.8333, 0.1683], ["Ga", 1.0, 0.3333, 0.1683], ["N", 0.0, 0.5, 0.1821], ["N", 0.1667, 0.8333, 0.1821], ["N", 0.0, 0.0, 0.1821], ["N", 0.1667, 0.3333, 0.1821], ["N", 0.3333, 0.6667, 0.1821], ["N", 0.3333, 0.1667, 0.1821], ["N", 0.5, 0.5, 0.1821], ["N", 0.6667, 0.8333, 0.1821], ["N", 0.5, 0.0, 0.1821], ["N", 0.6667, 0.3333, 0.1821], ["N", 0.8333, 0.6667, 0.1821], ["N", 0.8333, 0.1667, 0.1821], ["Ga", 0.0, 0.5, 0.2244], ["Ga", 0.1667, 0.8333, 0.2244], ["Ga", 0.0, 0.0, 0.2244], ["Ga", 0.1667, 0.3333, 0.2244], ["Ga", 0.3333, 0.6667, 0.2244], ["Ga", 0.3333, 0.1667, 0.2244], ["Ga", 0.5, 0.5, 0.2244], ["Ga", 0.6667, 0.8333, 0.2244], ["Ga", 0.5, 0.0, 0.2244], ["Ga", 0.6667, 0.3333, 0.2244], ["Ga", 0.8333, 0.6667, 0.2244], ["Ga", 0.8333, 0.1667, 0.2244], ["N", 0.1667, 0.6667, 0.2382], ["N", 0.3333, 1.0, 0.2382], ["N", 0.1667, 0.1667, 0.2382], ["N", 0.3333, 0.5, 0.2382], ["N", 0.5, 0.8333, 0.2382], ["N", 0.5, 0.3333, 0.2382], ["N", 0.6667, 0.6667, 0.2382], ["N", 0.8333, 1.0, 0.2382], ["N", 0.6667, 0.1667, 0.2382], ["N", 0.8333, 0.5, 0.2382], ["N", 0.0, 0.8333, 0.2382], ["N", 1.0, 0.3333, 0.2382], ["H", 0.3333, 1.0, 0.2602], ["H", 0.1667, 0.1667, 0.2602], ["H", 0.3333, 0.5, 0.2602], ["H", 0.5, 0.8333, 0.2602], ["H", 0.6667, 0.6667, 0.2602], ["H", 0.6667, 0.1667, 0.2602], ["H", 0.8333, 0.5, 0.2602], ["H", 0.0, 0.8333, 0.2602], ["H", 1.0, 0.3333, 0.2602], ["O", 0.1771, 0.1469, 0.878], ["Y", 0.406, 0.729, 0.8039], ["O", 0.9882, 0.1645, 0.9159], ["O", 0.9183, 0.1724, 0.802], ["Y", 0.1924, 0.1892, 0.934], ["O", 0.3061, 0.8899, 0.9053], ["O", 0.5149, 0.5288, 0.9566], ["Ta", 0.9127, 0.5667, 0.8439], ["O", 0.5131, 0.5151, 0.6459], ["O", 0.8353, 0.3361, 0.7658], ["O", 0.6822, 0.4824, 0.7579], ["O", 0.832, 0.6611, 0.6471], ["Ta", 0.5323, 0.4509, 0.7345], ["O", 0.4744, 0.9966, 0.9593], ["Y", 0.3526, 0.0643, 0.801], ["O", 0.1075, 0.601, 0.7503], ["O", 0.1878, 0.4636, 0.8045], ["Y", 0.1956, 0.5001, 0.8627], ["O", 0.1381, 0.9667, 0.9224], ["O", 0.017, 0.5205, 0.6429], ["O", 0.8082, 0.873, 0.8214], ["O", 0.3283, 0.1349, 0.9596], ["Y", 0.3043, 0.3464, 0.7983], ["Y", 0.6988, 0.8052, 0.8705], ["O", 0.3725, 0.4244, 0.7541], ["O", 0.0927, 0.1394, 0.6993], ["O", 0.5764, 0.8668, 0.8384], ["Ta", 0.9983, 0.353, 0.7853], ["O", 0.7957, 0.4479, 0.704], ["O", 0.8097, 0.9877, 0.7384], ["O", 0.5125, 0.3767, 0.8957], ["Ta", 0.7367, 0.0202, 0.8173], ["O", 0.8072, 0.5876, 0.8085], ["O", 0.1084, 0.8665, 0.7428], ["O", 0.9987, 0.5147, 0.8712], ["Y", 0.4872, 0.6683, 0.6734], ["O", 0.4312, 0.7212, 0.7514], ["O", 0.3357, 0.0055, 0.8475], ["O", 0.0507, 0.7098, 0.693], ["O", 0.2005, 0.1289, 0.7861], ["Ta", 0.9961, 0.1205, 0.8778], ["O", 0.6044, 0.5887, 0.7067], ["O", 0.8622, 0.3317, 0.9143], ["O", 0.5201, 0.7859, 0.9024], ["O", 0.1568, 0.3274, 0.9616], ["O", 0.6358, 0.9224, 0.7845], ["Ta", 0.519, 0.4233, 0.8565], ["Ta", 0.1612, 0.6431, 0.6714], ["O", 0.6484, 0.6108, 0.8507], ["Y", 0.0182, 0.9996, 0.746], ["O", 0.3261, 0.432, 0.6943], ["Ta", 0.5362, 0.7084, 0.9374], ["Y", 0.8008, 0.2635, 0.8683], ["O", 0.9101, 0.849, 0.6988], ["O", 0.1428, 0.3131, 0.6451], ["O", 0.0019, 0.7566, 0.8507], ["Y", 0.6884, 0.3472, 0.7992], ["Y", 0.8713, 0.3345, 0.6721], ["O", 0.8598, 0.1988, 0.9615], ["Y", 0.2303, 0.508, 0.7305], ["Ta", 0.226, 0.2641, 0.6735], ["O", 0.1716, 0.8069, 0.9645], ["Y", 0.899, 0.8581, 0.9349], ["O", 0.3147, 0.6646, 0.6448], ["Ta", 0.608, 0.8916, 0.7403], ["Ta", 0.0237, 0.3661, 0.9368], ["O", 0.5225, 0.9966, 0.7345], ["Y", 0.644, 0.4561, 0.6724], ["Y", 0.4511, 0.916, 0.8693], ["O", 0.324, 0.1984, 0.65], ["O", 0.3093, 0.7075, 0.8473], ["O", 0.5297, 0.1954, 0.7726], ["O", 0.9356, 0.4488, 0.8162], ["O", 0.8447, 0.1525, 0.6463], ["O", 0.0851, 0.4729, 0.6921], ["O", 0.3574, 0.4331, 0.8493], ["O", 0.48, 0.3109, 0.8218], ["O", 0.0039, 0.9688, 0.6458], ["Y", 0.6762, 0.1585, 0.937], ["O", 0.082, 0.3173, 0.7546], ["O", 0.8433, 0.7788, 0.7643], ["Y", 0.6647, 0.2357, 0.7315], ["O", 0.3325, 0.8662, 0.7879], ["O", 0.6865, 0.6911, 0.914], ["O", 0.0206, 0.2819, 0.859], ["O", 0.1524, 0.8134, 0.6466], ["Y", 0.8141, 0.0028, 0.683], ["Y", 0.6637, 0.4898, 0.9317], ["O", 0.0337, 0.5014, 0.9617], ["O", 0.6111, 0.8404, 0.7019], ["O", 0.6559, 0.3256, 0.9588], ["O", 0.6938, 0.3312, 0.6451], ["O", 0.837, 0.6653, 0.9587], ["O", 0.6637, 0.8358, 0.6477], ["O", 0.5076, 0.3042, 0.7108], ["O", 0.62, 0.1078, 0.8925], ["O", 0.7258, 0.418, 0.8548], ["O", 0.1703, 0.4488, 0.9103], ["Ta", 0.2908, 0.9511, 0.9419], ["O", 0.3093, 0.7102, 0.6995], ["Y", 0.932, 0.6331, 0.7369], ["Y", 0.2811, 0.8252, 0.7428], ["Y", 0.1573, 0.933, 0.8746], ["O", 0.3872, 0.6863, 0.9603], ["O", 0.8068, 0.0459, 0.8601], ["O", 0.5505, 0.6244, 0.7951], ["O", 0.681, 0.154, 0.8253], ["Ta", 0.9821, 0.8099, 0.6668], ["O", 0.7698, 0.1647, 0.7017], ["Ta", 0.7432, 0.7111, 0.7983], ["O", 0.919, 0.9154, 0.8866], ["O", 0.6851, 0.8489, 0.9592], ["O", 0.0181, 0.0281, 0.963]]}, "structure_after_r2scan": {"lattice_angstrom": [[9.567, 5.524, 0.0], [-9.567, 5.524, 0.0], [0.0, 0.0, 46.305]], "sites_fractional": [["Ga", 0.0, 0.5001, 0.6041], ["Ga", 0.1647, 0.8287, 0.6069], ["Ga", 0.0006, 0.9962, 0.6059], ["Ga", 0.1632, 0.3301, 0.6062], ["Ga", 0.3277, 0.6626, 0.6056], ["Ga", 0.3338, 0.1713, 0.6093], ["Ga", 0.4996, 0.4995, 0.6065], ["Ga", 0.6697, 0.8325, 0.6083], ["Ga", 0.5005, 0.9979, 0.5996], ["Ga", 0.6692, 0.3299, 0.606], ["Ga", 0.831, 0.663, 0.6051], ["Ga", 0.8364, 0.1607, 0.6077], ["N", 0.1671, 0.6678, 0.5909], ["N", 0.3324, 0.0013, 0.5943], ["N", 0.1671, 0.1644, 0.5927], ["N", 0.3312, 0.4974, 0.5924], ["N", 0.4992, 0.8295, 0.5926], ["N", 0.5008, 0.3311, 0.593], ["N", 0.6665, 0.6661, 0.5922], ["N", 0.8344, 0.9958, 0.5922], ["N", 0.6693, 0.163, 0.592], ["N", 0.8321, 0.4985, 0.5913], ["N", 1.0, 0.8289, 0.5919], ["N", 0.9983, 0.3307, 0.592], ["Ga", 0.1668, 0.6671, 0.5495], ["Ga", 0.3313, 0.0007, 0.5502], ["Ga", 0.1668, 0.1665, 0.5505], ["Ga", 0.3329, 0.4992, 0.5503], ["Ga", 0.5004, 0.8311, 0.5497], ["Ga", 0.4998, 0.3331, 0.5507], ["Ga", 0.6667, 0.6668, 0.5503], ["Ga", 0.8334, 0.9993, 0.5504], ["Ga", 0.6691, 0.168, 0.5495], ["Ga", 0.8332, 0.5004, 0.5496], ["Ga", 0.9996, 0.8325, 0.55], ["Ga", 0.9999, 0.3326, 0.5501], ["N", 0.0, 0.5, 0.536], ["N", 0.1667, 0.8333, 0.536], ["N", 0.0, 0.0, 0.536], ["N", 0.1667, 0.3333, 0.536], ["N", 0.3333, 0.6667, 0.536], ["N", 0.3333, 0.1667, 0.536], ["N", 0.5, 0.5, 0.536], ["N", 0.6667, 0.8333, 0.536], ["N", 0.5, 0.0, 0.536], ["N", 0.6667, 0.3333, 0.536], ["N", 0.8333, 0.6667, 0.536], ["N", 0.8333, 0.1667, 0.536], ["Ga", 0.0, 0.5, 0.4937], ["Ga", 0.1667, 0.8333, 0.4937], ["Ga", 0.0, 0.0, 0.4937], ["Ga", 0.1667, 0.3333, 0.4937], ["Ga", 0.3333, 0.6667, 0.4937], ["Ga", 0.3333, 0.1667, 0.4937], ["Ga", 0.5, 0.5, 0.4937], ["Ga", 0.6667, 0.8333, 0.4937], ["Ga", 0.5, 0.0, 0.4937], ["Ga", 0.6667, 0.3333, 0.4937], ["Ga", 0.8333, 0.6667, 0.4937], ["Ga", 0.8333, 0.1667, 0.4937], ["N", 0.1667, 0.6667, 0.4799], ["N", 0.3333, 1.0, 0.4799], ["N", 0.1667, 0.1667, 0.4799], ["N", 0.3333, 0.5, 0.4799], ["N", 0.5, 0.8333, 0.4799], ["N", 0.5, 0.3333, 0.4799], ["N", 0.6667, 0.6667, 0.4799], ["N", 0.8333, 1.0, 0.4799], ["N", 0.6667, 0.1667, 0.4799], ["N", 0.8333, 0.5, 0.4799], ["N", 0.0, 0.8333, 0.4799], ["N", 1.0, 0.3333, 0.4799], ["Ga", 0.1667, 0.6667, 0.4377], ["Ga", 0.3333, 1.0, 0.4377], ["Ga", 0.1667, 0.1667, 0.4377], ["Ga", 0.3333, 0.5, 0.4377], ["Ga", 0.5, 0.8333, 0.4377], ["Ga", 0.5, 0.3333, 0.4377], ["Ga", 0.6667, 0.6667, 0.4377], ["Ga", 0.8333, 1.0, 0.4377], ["Ga", 0.6667, 0.1667, 0.4377], ["Ga", 0.8333, 0.5, 0.4377], ["Ga", 0.0, 0.8333, 0.4377], ["Ga", 1.0, 0.3333, 0.4377], ["N", 0.0, 0.5, 0.4238], ["N", 0.1667, 0.8333, 0.4238], ["N", 0.0, 0.0, 0.4238], ["N", 0.1667, 0.3333, 0.4238], ["N", 0.3333, 0.6667, 0.4238], ["N", 0.3333, 0.1667, 0.4238], ["N", 0.5, 0.5, 0.4238], ["N", 0.6667, 0.8333, 0.4238], ["N", 0.5, 0.0, 0.4238], ["N", 0.6667, 0.3333, 0.4238], ["N", 0.8333, 0.6667, 0.4238], ["N", 0.8333, 0.1667, 0.4238], ["Ga", 0.0, 0.5, 0.3816], ["Ga", 0.1667, 0.8333, 0.3816], ["Ga", 0.0, 0.0, 0.3816], ["Ga", 0.1667, 0.3333, 0.3816], ["Ga", 0.3333, 0.6667, 0.3816], ["Ga", 0.3333, 0.1667, 0.3816], ["Ga", 0.5, 0.5, 0.3816], ["Ga", 0.6667, 0.8333, 0.3816], ["Ga", 0.5, 0.0, 0.3816], ["Ga", 0.6667, 0.3333, 0.3816], ["Ga", 0.8333, 0.6667, 0.3816], ["Ga", 0.8333, 0.1667, 0.3816], ["N", 0.1667, 0.6667, 0.3677], ["N", 0.3333, 1.0, 0.3677], ["N", 0.1667, 0.1667, 0.3677], ["N", 0.3333, 0.5, 0.3677], ["N", 0.5, 0.8333, 0.3677], ["N", 0.5, 0.3333, 0.3677], ["N", 0.6667, 0.6667, 0.3677], ["N", 0.8333, 1.0, 0.3677], ["N", 0.6667, 0.1667, 0.3677], ["N", 0.8333, 0.5, 0.3677], ["N", 0.0, 0.8333, 0.3677], ["N", 1.0, 0.3333, 0.3677], ["H", 0.3333, 1.0, 0.3457], ["H", 0.1667, 0.1667, 0.3457], ["H", 0.3333, 0.5, 0.3457], ["H", 0.5, 0.8333, 0.3457], ["H", 0.6667, 0.6667, 0.3457], ["H", 0.6667, 0.1667, 0.3457], ["H", 0.8333, 0.5, 0.3457], ["H", 0.0, 0.8333, 0.3457], ["H", 1.0, 0.3333, 0.3457], ["Ga", 0.002, 0.5021, 0.0007], ["Ga", 0.1627, 0.8297, 0.0034], ["Ga", 0.0026, 0.0066, 0.0011], ["Ga", 0.1644, 0.3354, 0.0004], ["Ga", 0.3347, 0.6693, 0.9989], ["Ga", 0.3336, 0.1668, 0.9998], ["Ga", 0.4989, 0.506, 0.9977], ["Ga", 0.6697, 0.8397, 0.0007], ["Ga", 0.4951, 0.9997, 0.9999], ["Ga", 0.6657, 0.3356, 0.9983], ["Ga", 0.8335, 0.6671, 0.9979], ["Ga", 0.8382, 0.1725, 0.0001], ["N", 0.1699, 0.6666, 0.0147], ["N", 0.3312, 0.0008, 0.0145], ["N", 0.1712, 0.1718, 0.0142], ["N", 0.3338, 0.5027, 0.013], ["N", 0.5012, 0.8371, 0.0135], ["N", 0.499, 0.3379, 0.0122], ["N", 0.6669, 0.6695, 0.0128], ["N", 0.8339, 0.0042, 0.0143], ["N", 0.6644, 0.1674, 0.0126], ["N", 0.833, 0.5013, 0.0129], ["N", 0.9969, 0.834, 0.0139], ["N", 0.0011, 0.3364, 0.0153], ["Ga", 0.1675, 0.6658, 0.0565], ["Ga", 0.3336, 0.0007, 0.0565], ["Ga", 0.1677, 0.1677, 0.0561], ["Ga", 0.3337, 0.5004, 0.0554], ["Ga", 0.5, 0.8339, 0.0558], ["Ga", 0.4999, 0.3345, 0.0551], ["Ga", 0.6667, 0.6666, 0.0553], ["Ga", 0.8332, 0.0007, 0.0562], ["Ga", 0.6665, 0.1669, 0.0553], ["Ga", 0.8331, 0.5002, 0.0554], ["Ga", 0.9984, 0.8329, 0.056], ["Ga", 0.0003, 0.3336, 0.0565], ["N", 0.0, 0.5, 0.0699], ["N", 0.1667, 0.8333, 0.0699], ["N", 0.0, 0.0, 0.0699], ["N", 0.1667, 0.3333, 0.0699], ["N", 0.3333, 0.6667, 0.0699], ["N", 0.3333, 0.1667, 0.0699], ["N", 0.5, 0.5, 0.0699], ["N", 0.6667, 0.8333, 0.0699], ["N", 0.5, 0.0, 0.0699], ["N", 0.6667, 0.3333, 0.0699], ["N", 0.8333, 0.6667, 0.0699], ["N", 0.8333, 0.1667, 0.0699], ["Ga", 0.0, 0.5, 0.1122], ["Ga", 0.1667, 0.8333, 0.1122], ["Ga", 0.0, 0.0, 0.1122], ["Ga", 0.1667, 0.3333, 0.1122], ["Ga", 0.3333, 0.6667, 0.1122], ["Ga", 0.3333, 0.1667, 0.1122], ["Ga", 0.5, 0.5, 0.1122], ["Ga", 0.6667, 0.8333, 0.1122], ["Ga", 0.5, 0.0, 0.1122], ["Ga", 0.6667, 0.3333, 0.1122], ["Ga", 0.8333, 0.6667, 0.1122], ["Ga", 0.8333, 0.1667, 0.1122], ["N", 0.1667, 0.6667, 0.126], ["N", 0.3333, 1.0, 0.126], ["N", 0.1667, 0.1667, 0.126], ["N", 0.3333, 0.5, 0.126], ["N", 0.5, 0.8333, 0.126], ["N", 0.5, 0.3333, 0.126], ["N", 0.6667, 0.6667, 0.126], ["N", 0.8333, 1.0, 0.126], ["N", 0.6667, 0.1667, 0.126], ["N", 0.8333, 0.5, 0.126], ["N", 0.0, 0.8333, 0.126], ["N", 1.0, 0.3333, 0.126], ["Ga", 0.1667, 0.6667, 0.1683], ["Ga", 0.3333, 1.0, 0.1683], ["Ga", 0.1667, 0.1667, 0.1683], ["Ga", 0.3333, 0.5, 0.1683], ["Ga", 0.5, 0.8333, 0.1683], ["Ga", 0.5, 0.3333, 0.1683], ["Ga", 0.6667, 0.6667, 0.1683], ["Ga", 0.8333, 1.0, 0.1683], ["Ga", 0.6667, 0.1667, 0.1683], ["Ga", 0.8333, 0.5, 0.1683], ["Ga", 0.0, 0.8333, 0.1683], ["Ga", 1.0, 0.3333, 0.1683], ["N", 0.0, 0.5, 0.1821], ["N", 0.1667, 0.8333, 0.1821], ["N", 0.0, 0.0, 0.1821], ["N", 0.1667, 0.3333, 0.1821], ["N", 0.3333, 0.6667, 0.1821], ["N", 0.3333, 0.1667, 0.1821], ["N", 0.5, 0.5, 0.1821], ["N", 0.6667, 0.8333, 0.1821], ["N", 0.5, 0.0, 0.1821], ["N", 0.6667, 0.3333, 0.1821], ["N", 0.8333, 0.6667, 0.1821], ["N", 0.8333, 0.1667, 0.1821], ["Ga", 0.0, 0.5, 0.2244], ["Ga", 0.1667, 0.8333, 0.2244], ["Ga", 0.0, 0.0, 0.2244], ["Ga", 0.1667, 0.3333, 0.2244], ["Ga", 0.3333, 0.6667, 0.2244], ["Ga", 0.3333, 0.1667, 0.2244], ["Ga", 0.5, 0.5, 0.2244], ["Ga", 0.6667, 0.8333, 0.2244], ["Ga", 0.5, 0.0, 0.2244], ["Ga", 0.6667, 0.3333, 0.2244], ["Ga", 0.8333, 0.6667, 0.2244], ["Ga", 0.8333, 0.1667, 0.2244], ["N", 0.1667, 0.6667, 0.2382], ["N", 0.3333, 1.0, 0.2382], ["N", 0.1667, 0.1667, 0.2382], ["N", 0.3333, 0.5, 0.2382], ["N", 0.5, 0.8333, 0.2382], ["N", 0.5, 0.3333, 0.2382], ["N", 0.6667, 0.6667, 0.2382], ["N", 0.8333, 1.0, 0.2382], ["N", 0.6667, 0.1667, 0.2382], ["N", 0.8333, 0.5, 0.2382], ["N", 0.0, 0.8333, 0.2382], ["N", 1.0, 0.3333, 0.2382], ["H", 0.3333, 1.0, 0.2602], ["H", 0.1667, 0.1667, 0.2602], ["H", 0.3333, 0.5, 0.2602], ["H", 0.5, 0.8333, 0.2602], ["H", 0.6667, 0.6667, 0.2602], ["H", 0.6667, 0.1667, 0.2602], ["H", 0.8333, 0.5, 0.2602], ["H", 0.0, 0.8333, 0.2602], ["H", 1.0, 0.3333, 0.2602], ["O", 0.1642, 0.1506, 0.8772], ["Y", 0.3963, 0.7334, 0.8051], ["O", 0.9802, 0.1738, 0.9155], ["O", 0.901, 0.2012, 0.8], ["Y", 0.1794, 0.1875, 0.9333], ["O", 0.2998, 0.8981, 0.9041], ["O", 0.5092, 0.5326, 0.9566], ["Ta", 0.8998, 0.5769, 0.8418], ["O", 0.5039, 0.5072, 0.6457], ["O", 0.8311, 0.3639, 0.7624], ["O", 0.6674, 0.4776, 0.7549], ["O", 0.8296, 0.6609, 0.6468], ["Ta", 0.5207, 0.4528, 0.7317], ["O", 0.4667, 0.0005, 0.9593], ["Y", 0.3418, 0.0666, 0.8], ["O", 0.0935, 0.5739, 0.7546], ["O", 0.1843, 0.4831, 0.8049], ["Y", 0.1831, 0.5109, 0.8622], ["O", 0.128, 0.9677, 0.9217], ["O", 0.0123, 0.5146, 0.643], ["O", 0.8047, 0.893, 0.8204], ["O", 0.3188, 0.1369, 0.959], ["Y", 0.2722, 0.3381, 0.7959], ["Y", 0.6873, 0.8169, 0.8693], ["O", 0.3711, 0.4309, 0.7545], ["O", 0.1147, 0.1418, 0.6991], ["O", 0.5679, 0.8785, 0.8369], ["Ta", 0.0055, 0.3944, 0.7816], ["O", 0.7887, 0.4433, 0.7031], ["O", 0.8007, 0.9837, 0.7356], ["O", 0.5044, 0.3899, 0.8933], ["Ta", 0.7358, 0.042, 0.8157], ["O", 0.7918, 0.5921, 0.8063], ["O", 0.0842, 0.8368, 0.7439], ["O", 0.981, 0.5209, 0.8697], ["Y", 0.483, 0.6672, 0.6731], ["O", 0.424, 0.7242, 0.751], ["O", 0.3236, 0.0127, 0.8464], ["O", 0.0386, 0.6993, 0.6931], ["O", 0.1853, 0.1205, 0.7838], ["Ta", 0.985, 0.1294, 0.8772], ["O", 0.6082, 0.5946, 0.7048], ["O", 0.8539, 0.3391, 0.9144], ["O", 0.5197, 0.8024, 0.9029], ["O", 0.1498, 0.3296, 0.9609], ["O", 0.6352, 0.9452, 0.7826], ["Ta", 0.5069, 0.4343, 0.8541], ["Ta", 0.1531, 0.637, 0.672], ["O", 0.6385, 0.6234, 0.8482], ["Y", 0.0044, 0.9812, 0.7449], ["O", 0.3357, 0.4363, 0.6957], ["Ta", 0.5309, 0.7145, 0.9368], ["Y", 0.7896, 0.2746, 0.8679], ["O", 0.9107, 0.8563, 0.6984], ["O", 0.1539, 0.3127, 0.646], ["O", 0.9871, 0.7671, 0.8486], ["Y", 0.675, 0.3509, 0.7984], ["Y", 0.8653, 0.3284, 0.6725], ["O", 0.8518, 0.2028, 0.9613], ["Y", 0.2328, 0.5044, 0.7302], ["Ta", 0.2436, 0.2666, 0.6738], ["O", 0.1652, 0.8102, 0.9637], ["Y", 0.8892, 0.8585, 0.9339], ["O", 0.3095, 0.663, 0.6452], ["Ta", 0.5981, 0.895, 0.7399], ["Ta", 0.0154, 0.3713, 0.9363], ["O", 0.5054, 0.9936, 0.7335], ["Y", 0.6454, 0.4585, 0.6712], ["Y", 0.4471, 0.9323, 0.8678], ["O", 0.3319, 0.1939, 0.6492], ["O", 0.3015, 0.7196, 0.8481], ["O", 0.5209, 0.1951, 0.7716], ["O", 0.9352, 0.4718, 0.8137], ["O", 0.8443, 0.1506, 0.6464], ["O", 0.0804, 0.4657, 0.6925], ["O", 0.345, 0.4437, 0.8482], ["O", 0.464, 0.3187, 0.8195], ["O", 0.0031, 0.9645, 0.6451], ["Y", 0.668, 0.1634, 0.9366], ["O", 0.0931, 0.3239, 0.7578], ["O", 0.8259, 0.7806, 0.764], ["Y", 0.6486, 0.2341, 0.7308], ["O", 0.3206, 0.8672, 0.7872], ["O", 0.6757, 0.6932, 0.9131], ["O", 0.0108, 0.2911, 0.8586], ["O", 0.1489, 0.8102, 0.647], ["Y", 0.8001, 0.9961, 0.6832], ["Y", 0.652, 0.4918, 0.9308], ["O", 0.0267, 0.5052, 0.9618], ["O", 0.5952, 0.8419, 0.7009], ["O", 0.647, 0.3296, 0.9586], ["O", 0.6931, 0.3299, 0.6447], ["O", 0.8268, 0.6662, 0.9581], ["O", 0.659, 0.8313, 0.6472], ["O", 0.4955, 0.3039, 0.708], ["O", 0.6095, 0.1219, 0.8924], ["O", 0.7129, 0.4256, 0.8522], ["O", 0.1594, 0.4596, 0.9097], ["Ta", 0.2837, 0.9543, 0.941], ["O", 0.2978, 0.7046, 0.7005], ["Y", 0.909, 0.6049, 0.7387], ["Y", 0.2704, 0.8188, 0.743], ["Y", 0.1462, 0.9379, 0.8736], ["O", 0.3822, 0.6903, 0.9601], ["O", 0.7962, 0.0585, 0.8593], ["O", 0.5447, 0.6445, 0.7944], ["O", 0.6642, 0.1628, 0.8257], ["Ta", 0.9799, 0.8086, 0.6671], ["O", 0.7549, 0.1591, 0.7016], ["Ta", 0.7337, 0.7241, 0.7989], ["O", 0.9052, 0.9242, 0.8865], ["O", 0.6798, 0.8517, 0.9591], ["O", 0.0074, 0.0271, 0.9625]]}, "definitions": "The barrier for holes is the channel's valence edge less the insulator's, and that for electrons is the insulator's conduction edge less the channel's. By our own rule, the glass's valence edge passes over one filled level for every 20 anions, which in oxides usually puts it 0.2 to 0.7 eV under the highest, and with nitrogen can put it further. Its conduction edge passes over up to as many empty levels that are spread over fewer than ten atoms.", "run_times": ["r²SCAN and HSE06 on the channel's crystal (4 atoms): 11 s on 16 vCPUs (Intel Xeon).", "melt, quench and vibrations of the glass with PET-MAD, 6 runs (99 atoms): 1,949 to 2,070 s each on 4 vCPUs (AMD EPYC).", "r²SCAN relaxation of the glass in the DFT code, 6 runs (99 atoms): 254 to 506 s each on 16 vCPUs (AMD EPYC).", "levels of the glass in the DFT code, once with HSE06 and twice with dielectric-dependent PBE0, 6 runs (99 atoms): 186 to 446 s each on 16 vCPUs (AMD EPYC, Intel Xeon).", "melt and quench of the insulator on the channel with PET-MAD, 10 runs (281 atoms): 1,383 to 4,446 s each on 16 vCPUs (AMD EPYC).", "r²SCAN relaxation of the stack in the DFT code, 10 runs (371 atoms): 373 to 1,500 s each on 16 vCPUs (AMD EPYC, Intel Xeon)."]}